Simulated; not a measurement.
{"formula": "TiNbO4", "space_group": "I4_1md", "property": "surface energy and band edges", "of": {"face": "(1 0 0)", "termination": "O, with TiNbO2 at 1.34 Å beneath it as cut"}, "method": {"name": "r²SCAN+U (U = 1.4 eV on Ti) on a slab, with HSE06 for the band edges that are marked so", "program": "dft", "known_error": "Magnets with a gap are untested, and on ten faces of other crystals ionisation energies were on average 0.8 eV too low in r²SCAN and 0.4 eV off in HSE06, and up to 1.7 and 1.1 too low. No slab in those tests had a U."}, "notes": ["Those differ slightly, which adds to the error of any difference between the runs, and can by itself fail a check.", "The band edges are the crystal's own, and leave out the face's states in the gap.", "The moments are sizes, for each element's outermost atoms, however deep those lie. Each is within a sphere whose radius is about 0.4 of its atom's shortest bond, so a change in that bond at the face changes the value by that alone.", "The cut breaks 4.9 Nb–O (2.01 Å) and 4.9 Ti–O (1.99 Å) bonds per nm², for the two new faces together.", "The slab is bare and stoichiometric. A learned potential (PET-OMat) chose its cut and starting positions, from which r²SCAN+U relaxed it, with its middle held. A reconstruction may have been missed.", "The remaining notes are on the crystal's structure and ground state.", "r²SCAN+U can choose the wrong magnetic order, or give one to a crystal that really has none.", "A U can give moments to a compound with one d electron that really has none, as it does the metal SrVO₃, and VO₂, whose ions really pair."], "caution": "Some of these results are doubtful; see the notes after them.", "values": {"surface_energy_J_per_m2": 0.83, "ionisation_energy_eV": 5.14, "electron_affinity_eV": 4.43, "ionisation_energy_hse06_eV": 5.74, "electron_affinity_hse06_eV": 4.28, "gap_at_face_eV": 0.33, "filled_surface_states_above_valence_top_eV": 0.39, "tensile_surface_stress_averaged_over_directions_N_per_m": 1.0, "outer_atoms_move_out_from_slab_middle_A": {"O": -0.05}, "moment_within_spheres_of_topmost_atoms_μB": {"Ti": 0.57}, "their_moment_within_spheres_in_the_crystal_μB": {"Ti": 0.64}}, "structure": {"cell": {"a": 6.682, "c": 6.128}, "sites": [["Ti", "4a", 0, 0, 0], ["Nb", "4a", 0, 0, 0.4877], ["O", "8b", 0, 0.1986, 0.7403], ["O", "8b", 0, 0.2029, 0.262]], "relaxed_in": "r²SCAN+U (U = 1.4 eV on Ti)", "starting_structure": "a guess, made by putting other elements into another crystal's structure, and relaxing or resizing it with learned potentials", "slab": {"atoms": 144, "thickness_A": 20.0, "surface_cell": {"a": 9.07, "b": 9.07, "gamma": 95.0}}}, "ground_state": {"method": "r²SCAN+U", "program": "dft", "energy_above_hull_meV_per_atom": 0, "magnetic_order": "antiferromagnetic"}, "notes_on_the_results": {"notes": ["The surface energy isn't converged with thickness, or else the two slabs' spins or orbitals are in different states: a thinner slab gives 0.69 J/m².", "The slab was started in the crystal's magnetic order, and no other was tried, but the spins of some Ti atoms near a face turned over.", "In HSE06 the crystal and the slab may have their open shells in different states, so its band edges are less sure.", "The surface stress isn't converged with thickness: a thinner slab gives 2.0 N/m.", "In the slab's middle, the orbitals that have a U started from the crystal's own filling. Near its faces they went on from a thinner slab's, which had started from that too. The free atoms were slightly shaken. Some or all of the outer Ti ions ended in another filling than the crystal's. The outer ions' other fillings weren't searched, and one may lie lower."]}, "run_times": {"this_property": ["The learned potential PET-OMat, first guess at the structure, which DFT may not use (24 atoms): 11 s on 4 vCPUs (AMD EPYC).", "The learned potential PET-OMat, screening and relaxations of candidate slabs, 5 runs: from 8 s (at most 96 atoms) to 7.0 min (at most 200 atoms, 5 faces) on 16 vCPUs (AMD EPYC), summing to 18 min.", "r²SCAN+U relaxation in a fixed cell, with its SCF unconverged, 2 runs (spin-polarised, cell with vacuum): 17 min (72 atoms, 12 k-points) and 28 min (96 atoms, 9 k-points) on 16 vCPUs (AMD EPYC).", "r²SCAN+U relaxation in a fixed cell, 3 runs (spin-polarised, cell with vacuum): from 79 min (120 atoms, 4 k-points, 14 steps) to 3.7 h (96 atoms, 9 k-points, 9 steps) on 32 vCPUs (AMD EPYC), summing to 8.2 h.", "r²SCAN+U single point, 11 runs (spin-polarised): from 32 s (24 atoms, 120 k-points) to 9.4 min (144 atoms, 16 k-points, cell with vacuum) on 16 vCPUs (AMD EPYC), summing to 35 min.", "r²SCAN+U single point, 2 runs (192 atoms, 9 k-points, spin-polarised, cell with vacuum): 7.5 to 21 min each on 32 vCPUs (AMD EPYC).", "r²SCAN+U relaxation in a fixed cell, 5 runs (spin-polarised): from 67 s (24 atoms, 120 k-points, 6 steps) to 18 min (144 atoms, 9 k-points, cell with vacuum, 7 steps) on 16 vCPUs (AMD EPYC), summing to 38 min.", "r²SCAN+U relaxation in a fixed cell (192 atoms, 4 k-points, spin-polarised, cell with vacuum, 9 steps): 8.4 min on 32 vCPUs (AMD EPYC).", "r²SCAN+U single point with band energies, 3 runs (spin-polarised): from 18 s (24 atoms, 75 k-points, bands at 1 k-point) to 11 min (144 atoms, 16 k-points, bands at 14 k-points, cell with vacuum) on 16 vCPUs (AMD EPYC), summing to 21 min.", "r²SCAN+U single point with band energies (24 atoms, 30 k-points, bands at 1 k-point, spin-polarised): 29 s on 4 vCPUs (AMD EPYC).", "r²SCAN+U single point with band energies (192 atoms, 9 k-points, bands at 14 k-points, spin-polarised, cell with vacuum): 12 min on 32 vCPUs (AMD EPYC).", "HSE06 single point with band energies (24 atoms, 30 k-points, bands at 5 k-points, spin-polarised): 2.1 min on 16 vCPUs (AMD EPYC).", "HSE06 single point (96 atoms, 4 k-points, spin-polarised, cell with vacuum): 2.0 h on 32 vCPUs (AMD EPYC).", "HSE06 single point, with its SCF unconverged (72 atoms, 6 k-points, spin-polarised, cell with vacuum): 13 min on 16 vCPUs (AMD EPYC).", "HSE06 single point, with its SCF unconverged (120 atoms, 4 k-points, spin-polarised, cell with vacuum): 26 min on 32 vCPUs (AMD EPYC).", "HSE06 single point, unfinished (72 atoms, 6 k-points, spin-polarised, cell with vacuum): 20 h on 16 vCPUs (AMD EPYC).", "HSE06 single point, out of memory (120 atoms, 4 k-points, spin-polarised, cell with vacuum): 58 s on 16 vCPUs (AMD EPYC).", "Together these used 732 vCPU-hours.", "These runs were for 3 cuts of its faces together."]}}